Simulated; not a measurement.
{"formula": "Zr4Ti2In3C3", "space_group": "C2/c", "property": "plasma frequency and Fermi velocity", "method": {"name": "r²SCAN", "program": "The DFT code and BoltzTraP2 26.3.1", "known_error": "In our tests on 28 metals, its plasma frequencies missed the measured ones by 13% in the median and were mostly too high, most of all in the magnets Fe and FeSn, at 1.7 and 2.6 times the measured."}, "notes": ["BoltzTraP2 interpolated the bands from 2913 irreducible k-points. The sums over the Fermi surface are at 300 K, without spin–orbit coupling. The plasma frequency is Drude's, unscreened. All electrons are taken to have one mean free path λ, which isn't calculated. Correlations that make electrons heavier are left out."], "values": {"plasma_frequency_eV": 3.33, "rms_fermi_velocity_1e5_m_per_s": 5.07, "resistivity_times_mean_free_path_1e-16_ohm_m2": 23.5, "lowest_plasma_frequency_eV": 1.48, "highest_plasma_frequency_eV": 3.95, "resistivity_times_mean_free_path_along_best_axis_1e-16_ohm_m2": 17.1, "resistivity_times_mean_free_path_along_worst_axis_1e-16_ohm_m2": 87.7}, "structure": {"cell": {"a": 9.868, "b": 5.696, "c": 15.105, "beta": 102.57}, "sites": [["Zr", "8f", 0.1117, 0.0814, 0.0846], ["Zr", "8f", 0.2208, 0.0841, 0.4154], ["Ti", "8f", 0.0594, 0.4159, 0.9258], ["In", "4e", 0, 0.8965, 0.25], ["In", "8f", 0.1567, 0.4264, 0.2495], ["C", "4c", 0.25, 0.25, 0], ["C", "8f", 0.0804, 0.2587, 0.5]], "relaxed_in": "r²SCAN", "starting_structure": "a calculated one from the Open Quantum Materials Database"}, "ground_state": {"method": "r²SCAN", "program": "dft", "energy_above_hull_meV_per_atom": 22, "magnetic_order": "none"}, "notes_on_the_results": {"notes": ["The plasma frequency is 3.95 eV along b, 3.94 along a and 1.48 normal to the ab plane, with a root mean square of 3.33. On their own k-mesh, these sums have 0.29 states per eV and atom at the Fermi level.", "The resistivity times λ is 17.1 × 10⁻¹⁶ Ω m² along b, 17.2 along a and 87.7 normal to the ab plane, with a harmonic mean of 23.5."]}, "run_times": {"this_property": ["r²SCAN single point with band energies, 12 runs (24 atoms, 120 k-points): from 47 s (bands at 57 k-points) to 3.4 min (bands at 971 k-points) on 16 vCPUs (Intel Xeon), summing to 24 min.", "BoltzTraP2, band interpolation and Boltzmann transport, 5 runs (24 atoms, 7 bands): from 3 s (57 irreducible k-points) to 54 s (2,913 irreducible k-points) on 4 vCPUs (AMD EPYC), summing to 72 s.", "Together these used 6.6 vCPU-hours."]}}